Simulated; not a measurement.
{"material": "amorphous Hf₉₁Zr₉ oxynitride with 35% N", "family": "amorphous high-κ oxides", "design": {"base": "Hf", "second": "Zr", "second_percent": 9, "third": null, "third_percent": 0, "fourth": null, "fourth_percent": 0, "nitrogen": 35}, "nominal_atomic_percent": {"Hf": 33.68, "N": 22.05, "O": 40.94, "Zr": 3.33}, "method": "One cell of this glass, which learned potentials quenched from the melt and DFT then relaxed. One cell's values scatter about the glass's. Springs kept the hot anions from pairing. So fast a quench leaves more disorder than a real glass has, and the composition may really crystallise or unmix. VASP then calculated the cells in r²SCAN+rVV10 at one k-point, without spin. A cell counts as relaxed if no force is over 0.15 eV/Å. A learned potential proposes how the ions follow a strain or a field, and directions in which it slides are pinned. That can leave one cell's modulus a fifth too high. The moduli are Voigt's averages, an upper bound. Neighbours are counted within 1.32 times the cation's usual distance to its three nearest anions, and their means are over the cations. The mean bond length averages each kind of bond's median. The formation energy is from the elements' crystals and molecules, whose runs had their own cutoff and k-meshes, with no correction. The electrons' responses are plain r²SCAN's. The spectrum is of independent electrons on a finer mesh, with the empty bands raised by HSE06's shift. Tauc's line is fitted where α is 30,000 to 200,000 per cm, and no gap is given where it ends well below the cells' lowest transitions. The index is at 633 nm, from ε∞ in a finite field, with that spectrum's dispersion.", "check_against_measurements": {"summary": "Against measurements on dense films and bulk glasses of oxides and oxynitrides, this method's mean error, and its root-mean-square error in a change, were: density 1% low and 5% (45 cases); Young's modulus 18% low and 21% (29 cases); index 1% high and 3% (34 cases); dielectric constant κ 3% low and 37% (76 cases); Tauc gap 13% low and 23% (31 cases, and 1 with no value). Over amorphous materials of all sorts, they were 1% high and 2% for 50 bond lengths, and 1% high and 13% for 53 coordination numbers. No formation energy or thermal conductivity was compared.", "properties": {"density": {"bar": "met", "least_change_taken_as_resolved": "12%"}, "Young's modulus": {"bar": "missed, with an error in a change of 21% (23% among films), against a bar of 11% and 64% for predicting no change", "least_change_taken_as_resolved": "26%"}, "refractive index": {"bar": "missed, with an error in a change of 4.1% among films, against a bar of 3.5% and 19% for predicting no change", "least_change_taken_as_resolved": "7%"}, "dielectric constant κ": {"bar": "missed, with an error in a change of 37% (45% among films), against a bar of 15% and 90% for predicting no change", "least_change_taken_as_resolved": "57%"}, "Tauc gap": {"bar": "missed, with an error in a change of 23%, against a bar of 9% and 39% for predicting no change", "least_change_taken_as_resolved": "26%"}, "mean bond length": {"bar": "missed, with an error in a change of 2.7% among films, against a bar of 2% and 22% for predicting no change", "least_change_taken_as_resolved": "4%"}, "mean coordination number": {"bar": "missed, with an error in a change of 13% (15% among films), against a bar of 10% and 69% for predicting no change", "least_change_taken_as_resolved": "17%"}}}, "atoms_in_the_cell": {"Hf": 34, "N": 22, "O": 41, "Zr": 3}, "density_g_per_cm3": 9.763, "youngs_modulus_gpa": 187.025, "mean_coordination": 6.135, "mean_bond_length_angstrom": 2.138, "formation_energy_ev_per_atom": -2.99, "bulk_modulus_gpa": 150.169, "shear_modulus_gpa": 72.354, "failures": [], "structure_from_the_learned_potential": {"cubic_cell_side_angstrom": 10.76, "positions_angstrom": {"Hf": [[1.673, 1.533, 0.383], [7.419, 1.636, 3.79], [0.926, 9.049, 1.878], [4.984, 6.59, 5.919], [9.476, 6.264, 9.424], [9.842, 6.922, 3.348], [4.391, 10.589, 2.207], [1.813, 6.365, 7.162], [6.467, 4.9, 0.51], [6.773, 8.371, 7.975], [6.3, 9.247, 4.235], [4.406, 0.499, 6.034], [4.492, 7.185, 9.768], [9.636, 0.176, 9.891], [1.668, 5.476, 0.911], [7.667, 0.599, 7.227], [9.709, 3.683, 2.547], [5.876, 3.51, 6.126], [9.869, 8.631, 7.241], [7.881, 3.404, 8.587], [7.021, 5.414, 3.709], [2.348, 9.019, 4.574], [2.752, 3.066, 6.195], [4.268, 3.81, 3.565], [0.685, 3.637, 8.846], [4.413, 10.516, 9.276], [9.878, 9.82, 4.502], [4.226, 3.321, 9.267], [1.763, 5.76, 4.11], [9.853, 2.499, 6.161], [6.911, 1.298, 0.707], [1.437, 8.577, 9.615], [1.265, 1.629, 3.598], [4.403, 7.021, 2.161]], "N": [[5.976, 1.02, 2.585], [4.152, 4.714, 5.447], [2.312, 0.9, 5.361], [7.804, 2.567, 6.59], [6.879, 5.484, 5.849], [0.745, 10.387, 0.288], [1.023, 7.641, 3.607], [0.917, 2.38, 7.155], [0.279, 5.32, 2.49], [4.34, 9.926, 4.384], [9.604, 0.338, 6.264], [9.428, 7.857, 5.296], [2.894, 7.232, 5.624], [0.268, 7.268, 8.243], [8.391, 7.118, 7.81], [4.268, 2.306, 7.386], [0.78, 10.394, 3.457], [8.07, 1.485, 9.256], [6.496, 3.432, 4.075], [10.041, 2.411, 4.168], [9.649, 4.328, 7.801], [3.079, 5.405, 2.626]], "O": [[5.325, 6.901, 7.911], [9.698, 8.654, 2.233], [0.541, 2.529, 1.784], [8.077, 10.234, 3.695], [0.617, 5.387, 5.811], [5.236, 0.207, 0.302], [5.81, 10.493, 7.719], [3.039, 8.818, 2.383], [5.966, 6.936, 0.699], [3.29, 9.181, 10.191], [3.289, 1.447, 9.829], [0.825, 9.291, 6.009], [2.786, 7.275, 8.686], [8.211, 10.385, 0.518], [3.228, 6.769, 0.531], [2.28, 3.681, 10.494], [8.66, 7.567, 10.64], [8.425, 9.715, 8.366], [7.771, 7.312, 2.981], [0.08, 1.941, 9.809], [4.772, 5.155, 10.013], [6.509, 0.448, 5.419], [0.227, 9.951, 8.564], [7.981, 4.925, 9.951], [2.83, 1.213, 2.112], [8.328, 2.143, 1.941], [3.145, 10.336, 7.59], [5.774, 8.97, 2.203], [5.887, 2.957, 10.731], [5.468, 5.044, 2.314], [2.18, 3.438, 4.177], [4.437, 2.223, 4.9], [5.778, 8.796, 9.653], [0.838, 7.481, 0.401], [0.123, 5.034, 10.268], [5.43, 7.071, 3.989], [2.429, 4.484, 7.903], [6.276, 8.401, 6.037], [9.032, 5.147, 4.234], [8.042, 4.794, 1.885], [6.016, 3.911, 8.179]], "Zr": [[7.697, 8.485, 1.292], [1.303, 0.324, 7.008], [8.919, 5.821, 6.263]]}}, "structure_relaxed_by_dft": {"cubic_cell_side_angstrom": 10.751, "positions_angstrom": {"Hf": [[1.676, 1.534, 0.366], [7.38, 1.64, 3.765], [0.942, 9.03, 1.858], [4.938, 6.65, 5.902], [9.487, 6.282, 9.475], [9.853, 6.892, 3.358], [4.384, 10.577, 2.167], [1.851, 6.296, 7.214], [6.466, 4.911, 0.515], [6.76, 8.397, 7.977], [6.281, 9.255, 4.233], [4.365, 0.528, 6.017], [4.511, 7.184, 9.776], [9.628, 0.154, 9.862], [1.686, 5.444, 0.916], [7.646, 0.623, 7.199], [9.713, 3.663, 2.542], [5.805, 3.513, 6.141], [9.863, 8.606, 7.23], [7.819, 3.412, 8.613], [7.03, 5.425, 3.703], [2.331, 8.989, 4.58], [2.644, 3.13, 6.122], [4.309, 3.769, 3.526], [0.657, 3.612, 8.86], [4.402, 10.516, 9.256], [9.87, 9.817, 4.487], [4.132, 3.37, 9.199], [1.828, 5.685, 4.098], [9.833, 2.569, 6.144], [6.919, 1.306, 0.665], [1.443, 8.549, 9.589], [1.246, 1.608, 3.546], [4.412, 7.037, 2.151]], "N": [[5.946, 1.032, 2.566], [4.137, 4.745, 5.388], [2.279, 0.933, 5.346], [7.766, 2.602, 6.618], [6.809, 5.508, 5.852], [0.75, 10.345, 0.251], [1.047, 7.591, 3.616], [0.878, 2.379, 7.17], [0.323, 5.279, 2.528], [4.318, 9.912, 4.381], [9.573, 0.372, 6.238], [9.418, 7.81, 5.309], [2.861, 7.235, 5.669], [0.293, 7.235, 8.203], [8.392, 7.147, 7.869], [4.205, 2.359, 7.335], [0.787, 10.357, 3.45], [8.042, 1.487, 9.266], [6.478, 3.446, 4.081], [10.063, 2.402, 4.156], [9.636, 4.343, 7.782], [3.116, 5.394, 2.603]], "O": [[5.314, 6.924, 7.901], [9.721, 8.638, 2.27], [0.502, 2.499, 1.751], [8.058, 10.209, 3.66], [1.108, 4.912, 5.878], [5.233, 0.231, 0.284], [5.784, 10.511, 7.705], [3.036, 8.799, 2.386], [5.97, 6.955, 0.694], [3.293, 9.163, 10.164], [3.295, 1.469, 9.806], [0.776, 9.306, 5.965], [2.8, 7.216, 8.703], [8.239, 10.393, 0.532], [3.22, 6.777, 0.539], [2.252, 3.65, 10.569], [8.673, 7.616, 10.653], [8.411, 9.74, 8.321], [7.763, 7.322, 3.009], [0.061, 1.915, 9.803], [4.772, 5.159, 10.031], [6.501, 0.449, 5.396], [0.223, 9.912, 8.536], [7.976, 4.97, 9.939], [2.803, 1.166, 2.065], [8.286, 2.17, 1.936], [3.112, 10.364, 7.588], [5.762, 8.972, 2.192], [5.969, 2.991, 10.7], [5.493, 5.065, 2.319], [2.259, 3.36, 4.038], [4.441, 2.225, 4.894], [5.774, 8.818, 9.65], [0.812, 7.45, 0.37], [0.113, 5.008, 10.285], [5.426, 7.097, 3.984], [2.503, 4.42, 8.061], [6.301, 8.409, 6.033], [9.056, 5.133, 4.299], [8.077, 4.846, 1.906], [5.96, 3.93, 8.178]], "Zr": [[7.709, 8.518, 1.335], [1.26, 0.341, 6.989], [8.741, 5.836, 6.31]]}}, "run_times": ["melt and quench on the learned potential PET-MAD-S 1.6 (with VASP's single points, to correct its pressure), 6 runs (100 atoms): 6,469 to 6,926 s each on 4 vCPUs (AMD EPYC).", "r²SCAN+rVV10 relaxation in VASP, 6 runs (100 atoms): 392 to 860 s each on 16 vCPUs (AMD EPYC, Intel Xeon).", "r²SCAN response to a field in VASP, 4 runs (100 atoms): 1,163 to 2,040 s each on 16 vCPUs (AMD EPYC, Intel Xeon).", "r²SCAN+rVV10 force constants in VASP, 4 runs (100 atoms): 647 to 1,039 s each on 16 vCPUs (AMD EPYC).", "r²SCAN+rVV10 elastic constants in VASP, 6 runs (100 atoms): 1,104 to 1,436 s each on 16 vCPUs (AMD EPYC, Intel Xeon).", "HSE06 levels in VASP, 4 runs (100 atoms): 234 to 440 s each on 16 vCPUs (AMD EPYC, Intel Xeon).", "r²SCAN optical spectrum in VASP, 4 runs (100 atoms): 688 to 1,286 s each on 16 vCPUs (AMD EPYC, Intel Xeon)."]}